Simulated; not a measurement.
{"reaction": "BiMe2Br → BiMe2 + Br", "what": "Loss of Br from bromodimethylbismuth as a radical, in the gas", "ligands": {"Me": "methyl"}, "about": "Each species is calculated as one uncharged molecule in vacuum, in its lowest form found, whatever its form in a real solid, liquid or vapour. Molecules are chosen to fill series, and some have never been made.", "series": ["Loss of Br from MMe2Br as a radical, in the gas", "Loss of X from BiMe2X as a radical, in the gas", "Loss of Br from BiBrZ2 as a radical, in the gas"], "method": {"program": "The DFT code, in Gaussian basis sets, with all electrons and scalar relativity (X2C).", "structures": "Shapes, conformers and spins were searched with the learned potential OrbMol-v2. The lowest few of each spin were then relaxed in PBE0-D3(BJ), which also gave the harmonic vibrations. That used x2c-TZVPPall on C and H, and the energies' basis on other atoms.", "energies": "Single points on those structures, each with a search for lower electronic states, in x2c-TZVPPall (quadruple zeta from K on) with added diffuse functions, and with no counterpoise correction. Open shells are unrestricted, and so is a singlet where that lowers it. Each species has the spin that is lowest in ωB97M-V, which is the main method. ωB97M(2) is a double hybrid.", "CCSD(T)": "On restricted Hartree–Fock orbitals, in x2c-TZVPPall, plus MP2's change on going to x2c-QZVPPall with added diffuse functions. Hf to Hg instead have cc-pwCVTZ-PP and cc-pwCVQZ-PP, with core potentials. The valence is correlated, with any shells just under it, and the rest is frozen. It isn't extrapolated to a complete basis.", "thermal_terms": "An ideal gas at 1 bar, of rigid rotors with PBE0-D3(BJ)'s unscaled harmonic vibrations. The entropy of modes under about 100 cm⁻¹ is damped by Grimme's formula. Only one conformer counts, so entropies and free energies of floppy molecules are rough. All the methods share these terms, and the spin–orbit shift.", "charges_and_bond_orders": "Intrinsic charges and spin populations come from the DFT code's own form of intrinsic atomic orbitals, and bond orders are Wiberg–Mayer indices in similar orbitals.", "spin_orbit_coupling": "Its shift is that of self-consistent two-component PBE0, in a triple-zeta basis with spin–orbit core potentials on heavy atoms. A light degenerate radical has its first-order lowering instead, and a free F, Cl or Br atom has its hydride's shift plus that lowering (an atom's from the DFT code's built-in PBE atom)."}, "check_against_measurements": "This reaction counts as unchecked, as the check had too few cases like it. On 36 measured main-group bond enthalpies (nearly all to H, halogens or alkyls, and none of them to Ga or In), ωB97M-V is off by a mean of 10 kJ/mol (3.1%), and passes the marks that were set beforehand.", "check_of_the_search": "Of 139 random reactions that were searched again, with 2.5 times the effort and other random starts, 0 of 263 species and 2 of 32 saddles came out over 4 kJ/mol lower. The largest fall in a barrier was 41 kJ/mol (13%). The reaction enthalpies moved by a mean of 0.1 kJ/mol (0.04%). That leaves out 1 whose repeat hadn't ended.", "products_less_reactants": {"enthalpy_at_298_K_kJ_per_mol": {"ωB97M-V": 268.6, "PBE0-D3(BJ)": 281.2, "r²SCAN-D4": 281.7, "ωB97M(2)": 279.5, "CCSD(T)": 275.3}, "agreement": "The 5 values agree on its sign. They span 13 kJ/mol, or 5% of ωB97M-V's.", "its_parts_kJ_per_mol": {"ωB97M-V electronic energy": 293.4, "spin–orbit shift": -22.3, "PBE0-D3(BJ) zero-point energy": -3.8, "heating to 298 K": 1.4}, "PBE0-D3(BJ)_entropy_at_298_K_J_per_mol_K": 125, "ωB97M-V_Gibbs_energy_at_1_bar_kJ_per_mol": {"298 K": 231, "500 K": 206, "700 K": 180}, "D3(BJ)_dispersion's_part_of_PBE0's_value_kJ_per_mol": 7.9}, "the_broken_bond_in_PBE0-D3(BJ)": {"ligand": "Br", "distances_Å": {"Bi–Br": 2.612}, "bond_order": 0.84, "relaxed_force_constant_N_per_m": 157, "ligand's_intrinsic_charge_e": -0.39, "ligand's_Bader_charge_e": -0.52, "electronic_energy_to_part_the_unrelaxed_fragments_kJ_per_mol": 306, "their_relaxation_afterwards_kJ_per_mol": {"the rest": -1, "the ligand": 0}}, "ceilings_on_the_rate": {"method": "A rough ceiling, as no path was searched: the equilibrium constant, times the rate at which the two products would rejoin if every collision of hard spheres 5 Å across did so, and at most kT/h. A barrier to rejoining, a change of spin or the need to line up makes the real rate lower, perhaps by powers of ten. It's the forward rate alone, in the high-pressure limit, so a small molecule at a reactor's pressure can be far slower, and a surface far faster. The rates aren't checked against measurements, and an error of 10 kJ/mol changes one 8-fold at 300 °C. The methods share their entropies, whose error can be tenfold too, and isn't in the spread.", "200 °C": {"log10_of_the_rate_per_s": {"ωB97M-V": -13.4, "PBE0-D3(BJ)": -14.8, "r²SCAN-D4": -14.8, "ωB97M(2)": -14.6, "CCSD(T)": -14.1}, "spread_across_methods_in_powers_of_ten": 1.4, "in_ωB97M-V": {"set_by": "the products' parting", "ΔH_kJ_per_mol": 268, "log10_of_the_prefactor_of_exp(−ΔH/RT)_per_s": 16.2}}, "300 °C": {"log10_of_the_rate_per_s": {"ωB97M-V": -8.3, "PBE0-D3(BJ)": -9.4, "r²SCAN-D4": -9.5, "ωB97M(2)": -9.3, "CCSD(T)": -8.9}, "spread_across_methods_in_powers_of_ten": 1.2, "in_ωB97M-V": {"set_by": "the products' parting", "ΔH_kJ_per_mol": 268, "log10_of_the_prefactor_of_exp(−ΔH/RT)_per_s": 16.2}}, "400 °C": {"log10_of_the_rate_per_s": {"ωB97M-V": -4.6, "PBE0-D3(BJ)": -5.6, "r²SCAN-D4": -5.7, "ωB97M(2)": -5.5, "CCSD(T)": -5.2}, "spread_across_methods_in_powers_of_ten": 1.0, "in_ωB97M-V": {"set_by": "the products' parting", "ΔH_kJ_per_mol": 268, "log10_of_the_prefactor_of_exp(−ΔH/RT)_per_s": 16.1}}}, "species": [{"species": "BiMe2Br", "name": "bromodimethylbismuth", "formula": "C2H6BiBr", "spin": "singlet", "starts_relaxed": {"by the learned potential": 16, "by DFT, until clearly higher": 1}, "in_PBE0-D3(BJ)": {"bonds_to_the_centre": [{"ligand": "Me", "count": 2, "distances_Å": {"Bi–C": 2.241}, "bond_order": 0.95, "relaxed_force_constant_N_per_m": 186, "ligand's_intrinsic_charge_e": -0.22}, {"ligand": "Br", "count": 1, "distances_Å": {"Bi–Br": 2.612}, "bond_order": 0.84, "relaxed_force_constant_N_per_m": 157, "ligand's_intrinsic_charge_e": -0.39}], "angles_degrees": {"Br–Bi–C": [94], "C–Bi–C": [93]}, "centre's_charge_e": {"intrinsic": 0.83, "Bader": 1.09}, "dipole_moment_D": 3.48, "highest_filled_level_eV": -7.05, "orbital_gap_eV": 5.49, "zero_point_energy_kJ_per_mol": 189.9, "entropy_at_298_K_J_per_mol_K": 383, "strongest_harmonic_infrared_bands_[cm⁻¹,km/mol]": [[215, 20], [484, 37], [737, 12], [808, 12], [3062, 17]], "atoms_Å": "Bi 0.000 0.000 0.000; C -1.828 0.393 1.236; H -1.569 0.262 2.284; H -2.610 -0.308 0.951; H -2.162 1.416 1.056; C 1.287 1.284 1.309; H 1.110 0.998 2.344; H 1.011 2.328 1.154; H 2.333 1.134 1.051; Br 0.602 -2.211 1.253"}}, {"species": "BiMe2", "name": "dimethylbismuth", "formula": "C2H6Bi", "spin": "doublet", "⟨S²⟩_in_ωB97M-V": 0.753, "starts_relaxed": {"by the learned potential": 16, "by DFT, until clearly higher": 1}, "in_PBE0-D3(BJ)": {"bonds_to_the_centre": [{"ligand": "Me", "count": 2, "distances_Å": {"Bi–C": 2.253}, "bond_order": 0.97, "relaxed_force_constant_N_per_m": 180, "ligand's_intrinsic_charge_e": -0.23}], "angles_degrees": {"C–Bi–C": [92]}, "centre's_charge_e": {"intrinsic": 0.46, "Bader": 0.62}, "centre's_intrinsic_spin_population": 1.03, "dipole_moment_D": 0.12, "highest_filled_level_eV": -5.34, "orbital_gap_eV": 3.03, "zero_point_energy_kJ_per_mol": 186.1, "entropy_at_298_K_J_per_mol_K": 333, "strongest_harmonic_infrared_bands_[cm⁻¹,km/mol]": [[478, 44], [803, 18], [1453, 11], [3060, 27], [3169, 14]], "atoms_Å": "Bi 0.000 0.000 0.000; C 0.480 -0.952 -1.985; H -0.381 -0.852 -2.646; H 0.712 -2.006 -1.841; H 1.336 -0.442 -2.425; C -0.292 2.024 -0.948; H -1.078 1.960 -1.699; H 0.639 2.332 -1.423; H -0.571 2.747 -0.183"}}, {"species": "Br", "name": "bromine atom", "formula": "Br", "smiles": "[Br]", "spin": "doublet", "⟨S²⟩_in_ωB97M-V": 0.752}], "run_times": ["search over shapes, conformers and spins, with the learned potential OrbMol-v2, 2 runs (9 to 10 atoms): 22 to 29 s each on 4 vCPUs (AMD EPYC).", "PBE0-D3(BJ) relaxations and vibrations, in the DFT code, 3 runs (1 to 10 atoms): 7 to 338 s each on 4 vCPUs (AMD EPYC, Intel Xeon).", "single points in four functionals, with PBE0's charges and bond orders, in the DFT code, 3 runs (1 to 10 atoms): 12 to 153 s each on 4 vCPUs (AMD EPYC, Intel Xeon).", "PBE0 single points without and with spin–orbit coupling, in the DFT code, 3 runs (2 to 10 atoms): 3 to 14 s each on 4 vCPUs (AMD EPYC).", "CCSD(T) in a triple-zeta basis, and MP2 in a quadruple-zeta one, in the DFT code, 2 runs (9 to 10 atoms): 50 to 61 s each on 16 vCPUs (AMD EPYC).", "CCSD(T) in a triple-zeta basis, and MP2 in a quadruple-zeta one, in the DFT code (1 atoms): 4 s on 4 vCPUs (AMD EPYC).", "PBE0-D3(BJ) single points of the two unrelaxed fragments, in the DFT code (9 atoms): 9 s on 4 vCPUs (AMD EPYC)."]}